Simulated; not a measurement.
{"formula": "Sc2Mg5In", "space_group": "Amm2", "property": "relaxed structure and formation energy", "method": {"name": "r²SCAN", "program": "dft", "known_error": "On alloys and other crystals with few anions or none in our tests, it missed measured formation enthalpies by 0.05 eV per atom and volumes by 1.5% on average. Its competing phases and elements may have used any of our builds. Put on one zero, their energies agreed within 0.13 meV per atom in nine of ten, but about one magnetic run in fifty ended in another state."}, "notes": ["A learned potential took the relaxation's first steps, and DFT finished it. No distortion of lower symmetry was looked for, except any that an order of spins or orbitals brings, so the crystal may be unstable against one.", "The hull is built from a list of measured and predicted phases of these elements, in the same method. Most of those were relaxed by a learned potential and then loosely by DFT, which in a few left the potential's cell as it was.", "In our tests the cohesive energies of 22 transition metals missed by 0.4 eV per atom on average, and a compound carries its elements' errors in proportion.", "The states at the Fermi level are averaged over about 0.1 eV.", "A label such as Sc1 counts that element's sites, in the structure's order.", "The formation energy is relative to hcp Sc (ferromagnetic in r²SCAN, unlike the real metal; the moments lower that metal by about 40 meV per Sc atom), hcp Mg and tetragonal In.", "Our list of phases has no other structure of this formula, so none was compared."], "values": {"formation_energy_eV_per_atom": -0.156, "energy_above_hull_meV_per_atom": 24, "cohesive_energy_eV_per_atom": 2.53, "band_gap_eV": 0.0, "states_at_fermi_level_per_eV_per_atom": 0.58, "unenhanced_sommerfeld_coefficient_mJ_per_K2_per_mol_of_atoms": 1.37, "density_g_per_cm3": 3.03, "volume_Å3_per_atom": 22.33, "magnetic_order": "none", "dimensions_of_bonding": 3, "is_polar": true, "nearest_neighbours_Å": {"Sc–In": 3.06, "Mg–Mg": 3.08, "Sc–Mg": 3.1}, "neighbours": {"Sc1": "2 In at 3.06 Å and 10 Mg at 3.14 to 3.25 Å [anticuboctahedron]", "Sc2": "10 Mg at 3.10 to 3.25 Å and 2 In at 3.14 Å [anticuboctahedron]", "Mg1": "4 Sc (2 at 3.10 and 2 at 3.14 Å) and 8 Mg (4 at 3.13, 2 at 3.19 and 2 at 3.27 Å) [anticuboctahedron]", "Mg2": "6 Mg (3 at 3.08, 2 at 3.19 and 1 at 3.27 Å), 4 Sc (2 at 3.15, 1 at 3.22 and 1 at 3.25 Å) and 2 In at 3.17 Å [anticuboctahedron]", "Mg3": "6 Mg (2 at 3.08, 3 at 3.13 and 1 at 3.14 Å), 4 Sc (2 at 3.16, 1 at 3.21 and 1 at 3.25 Å) and 2 In at 3.23 Å [anticuboctahedron]", "In": "4 Sc (2 at 3.06 and 2 at 3.14 Å) and 8 Mg (4 at 3.17 and 4 at 3.23 Å) [anticuboctahedron]"}, "lowest_mixture_of_other_formulas": [{"formula": "Sc2MgIn", "space_group": "Cmcm", "share_of_atoms": 0.5, "formation_energy_eV_per_atom": -0.36, "structure_is_from": "OQMD"}, {"formula": "Mg", "share_of_atoms": 0.5}], "energy_above_that_mixture_meV_per_atom": 24}, "structure": {"cell": {"a": 5.04, "b": 6.276, "c": 11.298}, "sites": [["Sc", "2a", 0, 0, 0], ["Sc", "2b", 0.5, 0, 0.3488], ["Mg", "2a", 0, 0, 0.5087], ["Mg", "4d", 0, 0.2455, 0.253], ["Mg", "4e", 0.5, 0.2497, 0.5967], ["In", "2b", 0.5, 0, 0.847]], "relaxed_in": "r²SCAN", "before_relaxation": {"source": "a calculated one from the Open Quantum Materials Database", "space_group": "Amm2", "cell": {"a": 5.045, "b": 6.302, "c": 11.288}, "sites": [["Sc", "2a", 0, 0, 0], ["Sc", "2b", 0.5, 0, 0.3445], ["Mg", "2a", 0, 0, 0.5053], ["Mg", "4d", 0, 0.2454, 0.2513], ["Mg", "4e", 0.5, 0.2489, 0.5933], ["In", "2b", 0.5, 0, 0.8457]]}}, "notes_on_the_results": {"notes": ["The relaxed crystal is itself among the listed phases, one from OQMD.", "No lower state came from starting with parallel or opposed spins."]}, "run_times": {"relaxation_and_ground_state": ["The learned potential PET-MAD, first guess at the structure, which DFT may not use (8 atoms): 14 s on 4 vCPUs (AMD EPYC).", "r²SCAN single point, 7 runs (8 atoms): from 12 s (192 k-points, light settings) to 29 s (504 k-points) on 4 vCPUs (AMD EPYC), summing to 2.0 min.", "r²SCAN single point, 5 runs (16 atoms, spin-polarised, light settings): from 11 s (96 k-points) to 19 s (126 k-points) on 16 vCPUs (AMD EPYC), summing to 77 s.", "r²SCAN relaxation (8 atoms, 252 k-points, 5 steps): 10 s on 16 vCPUs (AMD EPYC).", "r²SCAN single point with band energies (8 atoms, 280 k-points, bands at 211 k-points): 12 s on 16 vCPUs (AMD EPYC).", "Together these used 35 vCPU-minutes."]}}